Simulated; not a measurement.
{"formula": "Ba2Fe7O18", "space_group": "P-1", "property": "orbital make-up of the electronic states", "method": {"name": "r²SCAN+U (U = 2.5 eV on Fe), with Löwdin's projections of the states", "program": "our DFT code", "known_error": "In our tests on eleven compounds of Cr to Ni, VASP's U, which acts on other orbitals than our DFT code's, gave the d states 1 to 9 points more of the valence edge, in one made the lowest empty state another band's, and moved the d states' centre up by up to 0.4 eV and the anion's p down by up to 0.6 in the five where those were compared, while another choice of orbitals often changes a share by 10 to 60% of itself."}, "notes": ["Our DFT code projects the states on free atoms' orbitals, made orthogonal by Löwdin's method, and our own script averages over energy, so counts and shares are approximate.", "A shell's centre is the mean energy of the middle 80% of its filled states, over all its element's atoms, and its marks are the means around their 10% and 90% points. Its count includes its share of the bonds, so a formally empty shell has one too.", "What a shell has below the lowest energy that is counted, as in the 2s bands of N, O and F, is left out, so its count can be short.", "Energies are from the valence-band top, and states are counted down to −12 eV, or −17 for Ba 5p. A shell may have gaps between its marks, so its centre is a mean and needn't be a level. Weight in a distant band can pull a mark far out, and the centre too.", "The U lowers the filled states of the shell that it acts on and raises the empty ones, so these figures depend on its size.", "The shares of the highest filled and the lowest empty state are means over any states that are degenerate with them. Those within 0.3 eV can differ, since a flatter band nearby can outweigh that state.", "The rest of the states lies in shells that aren't named, such as most elements' outer s, or in no orbital, as between the atoms. Most metals' empty p shells aren't projected on, so their neighbours' counts and shares take in part of that weight.", "The empty d shell of Ba is projected on for the shares, and not for the counts.", "The d shell of Ba is wide enough to take in part of the neighbours' states, so its weight in the filled states can be too high.", "These states are calculated without spin–orbit coupling, which would split Ba 5p.", "The remaining notes are on the crystal's structure and ground state.", "In our tests on oxides, the gap in r²SCAN with a U missed measured ones by 0.5 eV on average, and was about as often too wide as too narrow.", "r²SCAN+U can choose the wrong magnetic order, or give one to a crystal that really has none."], "caution": "The crystal's structure or ground state is in some doubt; see the notes after the results.", "values": {"filled_shells": {"Ba 5p": {"electrons_per_atom": 5.9, "centre_eV": -10.27, "lower_mark_eV": -10.4, "upper_mark_eV": -8.6}, "Fe 3d": {"electrons_per_atom": 5.6, "centre_eV": -5.59, "lower_mark_eV": -7.2, "upper_mark_eV": -2.1}, "O 2p": {"electrons_per_atom": 4.9, "centre_eV": -2.99, "lower_mark_eV": -6.2, "upper_mark_eV": -0.9}}, "shares_within_0.3_eV_of_the_valence_band_top_percent": {"O 2p": 74, "Fe 3d": 22, "the rest": 3}, "shares_within_0.3_eV_of_the_conduction_band_bottom_percent": {"O 2p": 56, "Fe 3d": 39, "Ba 5d": 1, "the rest": 5}, "shares_of_the_highest_filled_state_percent": {"O 2p": 75, "Fe 3d": 21, "the rest": 3}, "shares_of_the_lowest_empty_state_percent": {"O 2p": 50, "Fe 3d": 44, "Ba 5d": 1, "the rest": 5}}, "structure": {"cell": {"a": 6.666, "b": 6.906, "c": 7.205, "alpha": 94.31, "beta": 92.37, "gamma": 115.61}, "sites": [["Ba", "2i", 0.3157, 0.6893, 0.1323], ["Fe", "1a", 0, 0, 0], ["Fe", "2i", 0.1759, 0.8645, 0.6733], ["Fe", "2i", 0.1824, 0.3836, 0.6909], ["Fe", "2i", 0.4022, 0.2789, 0.3815], ["O", "2i", 0.0877, 0.7728, 0.4341], ["O", "2i", 0.0902, 0.2814, 0.9036], ["O", "2i", 0.1, 0.597, 0.7618], ["O", "2i", 0.1271, 0.15, 0.2532], ["O", "2i", 0.251, 0.9893, 0.9231], ["O", "2i", 0.2882, 0.1741, 0.6111], ["O", "2i", 0.3222, 0.512, 0.4806], ["O", "2i", 0.4682, 0.5602, 0.8061], ["O", "2i", 0.4966, 0.9074, 0.6652]], "relaxed_in": "r²SCAN+U (U = 2.5 eV on Fe)", "starting_structure": "a guess, made by putting other elements into another crystal's structure, and relaxing or resizing it with learned potentials"}, "ground_state": {"method": "r²SCAN+U", "program": "our DFT code", "energy_above_hull_meV_per_atom": 142, "magnetic_order": "antiferromagnetic"}, "notes_on_the_results": {"notes": ["The highest energy at which Ba 5p holds most of the states is −10.13 eV, and the next band begins 2.55 eV above that.", "The remaining notes are on the crystal's structure and ground state.", "The electrons with a U may settle in several states, and this is the lowest that a search found in this cell."]}, "run_times": {"this_property": ["Our DFT code, r²SCAN+U single point with density of states, 2 runs (54 atoms, 80 k-points, 378-point k-mesh for the density of states, spin-polarised): 16 to 19 min each on 16 vCPUs (AMD EPYC).", "Of these, the runs added for the analysis of the shells (methods run: r²SCAN+U) used 4.3 vCPU-hours.", "Of these, the runs added for the analysis of the band edges (methods run: r²SCAN+U) used 5.0 vCPU-hours.", "A calculation may also rest on runs that weren't added for it."]}}